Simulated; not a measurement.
{"formula": "Mn2Pt5Al", "space_group": "Pbam", "property": "Bader charges", "method": {"name": "r²SCAN, with Bader's analysis of the density", "program": "our DFT code", "known_error": "In our tests on over 100 crystals, our DFT code's and VASP's mean charges of an element differed by 0.01 e in the median, and by about 0.3 e at most, in perchlorates, where our DFT code's match a calculation with all the electrons."}, "notes": ["Sites are numbered by element in the order of the structure's list, and are given only where an element's atoms differ by 0.05 e or more.", "A Bader charge is not an oxidation state: in a salt it's usually smaller, and in an alloy it also counts how the atoms share the space.", "Our own script averages the atoms' charges, and gives any maximum of the density on a bond between two like atoms of a non-metal or metalloid to those atoms.", "Electrons between the atoms, as in an electride, count as an atom's unless the density has a maximum there.", "The values leave out spin–orbit coupling.", "The remaining notes are on the crystal's structure and ground state.", "r²SCAN can give a metal moments that are too large, or that the real one lacks, and can choose the wrong order."], "values": {"mean_charges_e": {"Mn": 1.08, "Pt": -0.86, "Al": 2.17}, "charges_of_unlike_sites_e": {"Pt1": -0.82, "Pt2": -1.01, "Pt3": -0.73}, "mean_basin_volumes_Å3": {"Mn": 9.7, "Pt": 18.8, "Al": 4.9}}, "structure": {"cell": {"a": 5.458, "b": 10.793, "c": 4.015}, "sites": [["Mn", "4g", 0.1971, 0.1374, 0], ["Pt", "2b", 0, 0, 0.5], ["Pt", "4g", 0.2029, 0.3915, 0], ["Pt", "4h", 0.0515, 0.7405, 0.5], ["Al", "2d", 0, 0.5, 0.5]], "relaxed_in": "r²SCAN", "starting_structure": "a calculated one from the Alexandria database"}, "ground_state": {"method": "r²SCAN", "program": "our DFT code", "energy_above_hull_meV_per_atom": 0, "magnetic_order": "antiferromagnetic"}, "run_times": {"this_property": ["Our DFT code, r²SCAN single point with Bader charges (32 atoms, 180 k-points, spin-polarised): 1.9 min on 16 vCPUs (Intel Xeon)."]}}